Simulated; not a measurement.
{"material": "amorphous SiO₂/largely crystalline HfO₂ with an oxide layer of 50% Mg and 50% U", "family": "dipole layers between amorphous silica and largely crystalline hafnia", "design": {"dopant": "U", "codopant": "Mg", "share": 50}, "added_cations_1e14_per_cm2": {"Mg": 3.63, "U": 3.63}, "method": "Learned potentials made this structure. NEP89 quenched the two films, and PET-MAD relaxed them, and then, with every mass set to 25 u, melted the middle of the stack at 5000 K, held it at 3200 K for 4.5 ps, cooled it to 1400 K in 9 ps and then to 100 K, and relaxed it. r²SCAN at 500 eV (PAW, Γ point, dipole correction) then relaxed it for up to 12 steps, towards 0.12 eV/Å. Atoms tagged 0 stayed where the potentials put them, and those tagged 2 moved as one body. The undoped stacks' and crystalline oxides' values were calculated beforehand in the DFT code, with the same PAW files. A threshold shift is the vacuum step of a blank, which is the same stack with a layer of HfO₂, less this stack's.", "check_against_measurements": "This method missed its check: for six elements, differences between mean shifts were 0.32 V off, where 0.25 was allowed and predicting no change gives 0.44. That supports a large change's direction, and not its size. The other quantities are unchecked. No measured shift was compared for U.", "limits": "There is no silicon channel, gate metal or fixed charge, and the layer was put at the interface by hand. The potentials have no explicit long-range electrostatics. PET-MAD's energies favour large dipoles more than r²SCAN's do, so it probably exaggerates differences between layers. The slab's free faces can set its gap. The melt's height is fixed by an assumed volume for each oxide, which the added thickness mostly repeats.", "note": "This is one small glass. Its step scatters from glass to glass by 0.6 to 1.2 V, depending on the layer, so only the mean of many is a prediction. A state's shares are as the DFT code divides it among the atoms, and another division would give other shares.", "zero_of_the_shifts": "The blank only adds HfO₂ to HfO₂, which should shift nothing, yet its vacuum step lies 0.26 ± 0.05 V from that of the stack with no layer, for an unknown cause. So the zero of these shifts is unsure by about that much, and those from the blank were mostly more negative than the measured ones.", "threshold_shift_of_all_cells_V": {"mean": -0.366, "standard_error": 0.068, "cells": 126, "mean_from_the_stack_with_no_layer": -0.092}, "r2SCAN": {"vacuum_step_hafnia_less_silica_eV": -0.978, "slab_gap_eV": 1.413, "highest_filled_state_shares": {"Si": 0.01, "O": 0.95, "Hf": 0.03, "U": 0.0, "Mg": 0.0}, "lowest_empty_state_shares": {"Si": 0.0, "O": 0.09, "Hf": 0.0, "U": 0.91, "Mg": 0.0}, "threshold_shift_V": -0.627, "largest_force_left_eV_per_angstrom": 0.081, "dopants": {"Mg": {"effective_coordination_number": 4.44, "oxygen_bond_angstrom": 2.031, "share_of_its_oxygens_on_Si": 0.35, "share_of_its_oxygens_on_Hf": 0.71}, "U": {"effective_coordination_number": 3.3, "oxygen_bond_angstrom": 1.909, "share_of_its_oxygens_on_Si": 0.33, "share_of_its_oxygens_on_Hf": 0.27}}, "Si_O_Si_bridges": 39, "oxygens_on_one_Si": 19, "O_O_bonds": 0}, "structure_from_the_learned_potentials": {"cell_angstrom": [10.5, 10.5, 30.0], "elements": "Si Si O O Si O O Si O Si Si Si O O O O Si Si O O O O Si O O O O O Si O Si O O O O O Si O Si O Si O O O O O O O O O Si O Si Si Si Si O Si O O O O O Si Si O O O O O O Si O Hf O Hf O O O O O O O O O Hf O Hf Hf O O O O O O Hf Hf O Hf Hf O O O O O O Hf Hf O Hf Hf Hf O O Hf O Hf O O Hf O Hf O O Hf Hf O Hf O O O O O O Hf O O O O Hf O Hf O O O O O U O Mg O O U O O Mg O Mg U O O O O O Mg U O O", "tags": "011000010001101000101101010110100101011010111000000101110001111011010101222121111121211212211212111121122221112122212222222212112221112211221111111111111111111111111111", "positions_angstrom": [[4.136, 7.156, 6.638], [8.708, 0.448, 15.017], [7.58, 2.869, 11.686], [8.192, 3.64, 8.956], [0.783, 10.255, 6.29], [3.46, 0.611, 9.322], [5.888, 6.121, 8.857], [4.986, 1.626, 17.336], [10.328, 5.417, 8.235], [1.398, 2.364, 6.784], [1.23, 7.497, 6.209], [9.104, 2.321, 17.541], [9.496, 7.201, 12.313], [1.045, 3.868, 6.36], [7.174, 0.583, 14.475], [9.166, 0.664, 9.155], [3.33, 0.616, 7.715], [4.938, 7.411, 9.254], [8.338, 9.68, 18.411], [4.761, 0.127, 7.176], [6.83, 8.334, 13.853], [3.667, 0.917, 16.703], [5.347, 4.935, 7.835], [3.291, 0.572, 11.95], [4.253, 4.158, 8.744], [7.526, 9.871, 11.73], [7.31, 9.97, 7.391], [3.074, 2.781, 10.659], [6.634, 8.707, 12.282], [4.71, 5.647, 6.519], [8.499, 3.587, 10.547], [0.608, 2.029, 8.165], [0.932, 1.259, 5.655], [1.136, 0.983, 10.45], [3.703, 7.352, 8.197], [4.572, 8.629, 15.676], [5.804, 9.42, 7.46], [5.19, 4.302, 11.169], [8.613, 6.812, 11.039], [8.168, 1.87, 7.01], [10.44, 1.612, 9.581], [9.794, 10.191, 6.886], [1.71, 2.06, 14.539], [6.106, 0.41, 17.145], [1.175, 6.903, 10.294], [0.265, 6.257, 5.766], [1.03, 7.616, 7.839], [5.348, 8.243, 6.391], [2.071, 10.156, 7.308], [5.714, 8.797, 8.963], [7.937, 3.423, 7.383], [9.936, 2.834, 10.54], [8.584, 0.428, 7.634], [2.718, 1.237, 10.6], [3.776, 4.163, 10.301], [2.615, 6.888, 11.13], [6.418, 3.913, 7.206], [10.377, 4.962, 6.673], [2.784, 7.264, 5.781], [2.471, 8.677, 11.312], [9.264, 7.23, 9.615], [8.376, 5.157, 11.077], [9.067, 1.623, 16.079], [0.256, 6.779, 9.004], [3.498, 9.504, 12.257], [5.043, 9.102, 12.196], [2.973, 2.084, 7.085], [7.052, 7.279, 11.429], [0.846, 8.879, 5.439], [0.522, 8.146, 14.442], [8.918, 4.305, 6.428], [8.596, 8.606, 17.222], [3.64, 0.208, 24.497], [10.26, 7.206, 23.033], [6.126, 1.957, 22.733], [8.891, 5.371, 20.384], [6.124, 5.456, 22.74], [4.746, 8.827, 18.713], [0.915, 0.177, 16.995], [4.857, 3.684, 20.78], [2.299, 3.598, 16.891], [2.281, 9.219, 18.684], [0.874, 8.954, 22.741], [9.471, 7.182, 21.008], [0.872, 5.457, 22.747], [1.073, 7.376, 18.371], [0.033, 8.801, 19.428], [2.347, 1.957, 24.125], [6.226, 10.168, 19.236], [8.888, 3.705, 24.502], [8.849, 1.962, 22.538], [8.633, 9.525, 15.822], [10.059, 0.31, 20.937], [3.602, 1.964, 22.541], [7.505, 0.457, 20.551], [10.259, 3.706, 23.03], [3.411, 1.971, 20.415], [4.942, 1.628, 19.007], [1.067, 4.032, 18.868], [8.703, 2.014, 20.46], [6.124, 8.955, 22.738], [9.852, 7.645, 17.261], [7.342, 5.618, 19.146], [3.6, 8.954, 22.545], [3.638, 3.706, 24.5], [8.846, 5.455, 22.545], [2.346, 5.455, 24.13], [3.467, 8.902, 20.398], [3.546, 5.673, 15.485], [8.815, 9.046, 20.455], [2.346, 8.955, 24.128], [0.88, 0.133, 19.275], [8.888, 0.209, 24.492], [8.887, 7.206, 24.503], [7.595, 8.955, 24.126], [4.72, 7.178, 20.891], [10.263, 0.207, 23.025], [6.447, 3.705, 24.551], [3.597, 5.455, 22.543], [7.597, 1.957, 24.122], [3.637, 7.205, 24.498], [5.012, 0.207, 23.027], [6.449, 0.208, 24.551], [1.197, 3.705, 24.557], [3.457, 5.615, 20.341], [7.595, 5.455, 24.128], [2.756, 5.242, 10.816], [6.412, 9.289, 15.507], [1.2, 0.207, 24.551], [1.197, 7.208, 24.561], [6.447, 7.207, 24.554], [2.318, 0.247, 20.714], [7.537, 3.642, 20.721], [4.846, 0.014, 20.872], [5.009, 3.706, 23.026], [8.849, 8.952, 22.543], [5.224, 3.228, 17.162], [2.204, 7.231, 20.322], [0.875, 1.958, 22.738], [5.01, 7.204, 23.027], [7.408, 4.865, 14.09], [6.2, 3.925, 19.188], [6.971, 8.43, 20.046], [2.378, 3.804, 20.448], [10.137, 3.643, 20.658], [4.226, 7.157, 10.656], [7.068, 8.006, 16.971], [0.256, 8.854, 12.818], [4.986, 6.136, 13.292], [3.833, 4.767, 17.17], [9.618, 0.348, 13.7], [10.322, 9.524, 11.263], [6.332, 4.957, 12.653], [7.752, 2.738, 18.316], [10.393, 5.677, 19.046], [6.004, 7.129, 18.977], [2.3, 6.766, 12.799], [3.468, 9.338, 17.154], [1.593, 1.863, 16.354], [4.835, 5.454, 18.754], [9.751, 1.41, 18.74], [2.852, 9.212, 13.745], [1.919, 1.942, 18.805], [2.326, 5.566, 18.448], [7.916, 1.029, 12.504], [3.082, 7.314, 14.695], [10.269, 3.413, 17.346], [2.199, 7.754, 16.556]]}, "structure_after_r2SCAN": {"cell_angstrom": [10.5, 10.5, 30.0], "elements": "Si Si O O Si O O Si O Si Si Si O O O O Si Si O O O O Si O O O O O Si O Si O O O O O Si O Si O Si O O O O O O O O O Si O Si Si Si Si O Si O O O O O Si Si O O O O O O Si O Hf O Hf O O O O O O O O O Hf O Hf Hf O O O O O O Hf Hf O Hf Hf O O O O O O Hf Hf O Hf Hf Hf O O Hf O Hf O O Hf O Hf O O Hf Hf O Hf O O O O O O Hf O O O O Hf O Hf O O O O O U O Mg O O U O O Mg O Mg U O O O O O Mg U O O", "tags": "011000010001101000101101010110100101011010111000000101110001111011010101222121111121211212211212111121122221112122212222222212112221112211221111111111111111111111111111", "positions_angstrom": [[4.136, 7.156, 6.638], [8.985, 0.343, 14.952], [7.647, 2.874, 11.684], [8.192, 3.64, 8.956], [0.783, 10.255, 6.29], [3.46, 0.611, 9.322], [5.888, 6.121, 8.857], [5.382, 1.489, 17.245], [10.328, 5.417, 8.235], [1.398, 2.364, 6.784], [1.23, 7.497, 6.209], [9.503, 2.151, 17.478], [9.533, 7.158, 12.286], [1.045, 3.868, 6.36], [7.436, 0.516, 14.472], [9.166, 0.664, 9.155], [3.33, 0.616, 7.715], [4.938, 7.411, 9.254], [8.723, 9.513, 18.311], [4.761, 0.127, 7.176], [7.069, 8.322, 13.746], [4.053, 0.784, 16.624], [5.347, 4.935, 7.835], [3.34, 0.5, 11.948], [4.253, 4.158, 8.744], [7.488, 9.93, 11.614], [7.31, 9.97, 7.391], [3.149, 2.74, 10.722], [6.71, 8.711, 12.219], [4.71, 5.647, 6.519], [8.553, 3.579, 10.527], [0.608, 2.029, 8.165], [0.932, 1.259, 5.655], [1.16, 0.966, 10.465], [3.703, 7.352, 8.197], [4.856, 8.496, 15.572], [5.804, 9.42, 7.46], [5.21, 4.308, 11.19], [8.649, 6.809, 11.001], [8.168, 1.87, 7.01], [10.466, 1.584, 9.578], [9.794, 10.191, 6.886], [2.076, 1.932, 14.507], [6.48, 0.248, 17.065], [1.179, 6.895, 10.304], [0.265, 6.257, 5.766], [1.03, 7.616, 7.839], [5.348, 8.243, 6.391], [2.071, 10.156, 7.308], [5.714, 8.797, 8.963], [7.937, 3.423, 7.383], [9.983, 2.823, 10.524], [8.584, 0.428, 7.634], [2.749, 1.205, 10.627], [3.808, 4.127, 10.303], [2.652, 6.838, 11.102], [6.418, 3.913, 7.206], [10.377, 4.962, 6.673], [2.784, 7.264, 5.781], [2.506, 8.627, 11.341], [9.276, 7.259, 9.583], [8.44, 5.153, 11.026], [9.458, 1.479, 16.0], [0.256, 6.779, 9.004], [3.564, 9.441, 12.276], [5.098, 9.004, 12.229], [2.973, 2.084, 7.085], [7.092, 7.277, 11.358], [0.846, 8.879, 5.439], [0.693, 7.988, 14.355], [8.918, 4.305, 6.428], [8.964, 8.456, 17.107], [4.077, 0.029, 24.419], [10.697, 7.026, 22.956], [6.563, 1.777, 22.655], [9.299, 5.194, 20.315], [6.561, 5.276, 22.663], [5.146, 8.674, 18.626], [1.359, -0.031, 16.948], [5.279, 3.504, 20.708], [2.707, 3.439, 16.855], [2.677, 9.01, 18.639], [1.312, 8.775, 22.663], [9.861, 7.006, 20.917], [1.31, 5.277, 22.669], [1.416, 7.199, 18.338], [0.422, 8.635, 19.36], [2.784, 1.778, 24.047], [6.634, 10.002, 19.155], [9.326, 3.526, 24.424], [9.287, 1.782, 22.46], [8.973, 9.396, 15.709], [10.482, 0.14, 20.853], [4.04, 1.784, 22.463], [7.922, 0.29, 20.462], [10.697, 3.527, 22.952], [3.828, 1.796, 20.347], [5.337, 1.492, 18.91], [1.487, 3.869, 18.799], [9.126, 1.837, 20.392], [6.562, 8.776, 22.66], [10.22, 7.493, 17.178], [7.738, 5.457, 19.098], [4.038, 8.775, 22.467], [4.075, 3.526, 24.422], [9.284, 5.276, 22.467], [2.783, 5.275, 24.052], [3.882, 8.727, 20.332], [3.718, 5.541, 15.401], [9.212, 8.877, 20.384], [2.783, 8.775, 24.051], [1.298, -0.044, 19.199], [9.326, 0.029, 24.414], [9.324, 7.026, 24.426], [8.032, 8.775, 24.048], [5.15, 6.999, 20.796], [10.7, 0.027, 22.947], [6.885, 3.525, 24.473], [4.035, 5.276, 22.466], [8.034, 1.778, 24.044], [4.074, 7.026, 24.42], [5.45, 0.027, 22.949], [6.887, 0.028, 24.473], [1.634, 3.525, 24.479], [3.864, 5.447, 20.276], [8.032, 5.275, 24.05], [2.755, 5.209, 10.723], [6.706, 9.161, 15.476], [1.637, 0.028, 24.474], [1.634, 7.029, 24.483], [6.884, 7.027, 24.476], [2.743, 0.074, 20.633], [7.953, 3.465, 20.644], [5.269, -0.148, 20.781], [5.446, 3.526, 22.948], [9.286, 8.773, 22.465], [5.637, 3.077, 17.032], [2.612, 7.056, 20.293], [1.312, 1.778, 22.66], [5.447, 7.024, 22.95], [7.611, 4.989, 13.935], [6.614, 3.757, 19.123], [7.372, 8.276, 19.963], [2.802, 3.632, 20.365], [10.56, 3.465, 20.568], [4.258, 7.123, 10.658], [7.44, 7.848, 16.843], [0.359, 8.754, 12.768], [5.16, 6.134, 13.356], [4.22, 4.631, 17.083], [9.819, 0.26, 13.578], [10.344, 9.444, 11.247], [6.451, 4.961, 12.59], [8.145, 2.56, 18.238], [10.788, 5.502, 18.968], [6.379, 6.95, 18.971], [2.487, 6.651, 12.77], [3.822, 9.226, 17.104], [1.979, 1.698, 16.316], [5.232, 5.266, 18.679], [10.154, 1.222, 18.654], [2.966, 9.138, 13.78], [2.319, 1.767, 18.729], [2.725, 5.43, 18.383], [8.046, 0.991, 12.486], [3.283, 7.205, 14.654], [10.669, 3.244, 17.293], [2.507, 7.614, 16.486]]}, "run_times": ["melt and quench of 2 cells with the learned potential PET-MAD, 64 runs (168 atoms): 2,465 to 4,937 s each on 4 vCPUs (AMD EPYC, Intel Xeon).", "r²SCAN relaxation, 128 runs (168 atoms): 427 to 2,432 s each on 16 vCPUs (AMD EPYC, Intel Xeon).", "HSE06 single point, 4 runs (168 atoms): 837 to 1,033 s each on 16 vCPUs (AMD EPYC)."]}